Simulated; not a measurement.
{"formula": "Ag2NiMn2S6", "space_group": "C2/m", "property": "magnetic ground state among collinear orders", "method": {"name": "r²SCAN", "program": "our DFT code", "known_error": "On insulators without a U in our tests, it told rightly whether a magnet has a net moment or is an antiferromagnet in 124 of 135, missed measured ordered moments by 0.4 μB on average, and gave an order to 9 of 22 that really have none. Its competing phases and elements may have used any of our builds. Put on one zero, their energies agreed within 0.13 meV per atom in nine of ten, but about one magnetic run in fifty ended in another state."}, "notes": ["The moments are spins alone, and a site's is that within a sphere whose radius is about 0.4 of its atom's shortest bond.", "A label such as S1 counts that element's sites, in the structure's order.", "r²SCAN's large moments can open a gap in a chalcogenide or pnictide of Fe, Co or Ni that is really a metal, as FeSe is, though a real gap may also be over twice as wide."], "caution": "Some of these results are doubtful; see the notes after them.", "structure": {"cell": {"a": 5.944, "b": 10.318, "c": 7.757, "beta": 113.48}, "sites": [["Ag", "4g", 0, 0.183, 0], ["Ni", "2c", 0, 0, 0.5], ["Mn", "4h", 0, 0.3411, 0.5], ["S", "4i", 0.4374, 0, 0.6836], ["S", "8j", 0.0755, 0.1695, 0.3232]], "relaxed_in": "r²SCAN", "starting_structure": "a calculated one from the Alexandria database"}, "values": {"magnetic_order": "antiferromagnetic", "kind_of_order_is_decided_in_this_method": true, "net_moment_μB_per_formula_unit": 0.0, "site_moments_μB": {"Ni": [1.29, -1.29], "Mn": [2.99, -2.99], "S1": [0.12, -0.12], "S2": [0.05, -0.05]}, "list_of_orders": [{"order": "the ground state's order (spins opposed in none of the Mn–Mn pairs at 3.31 Å, all of the Mn–Ni pairs at 3.40 Å, all of the Mn–Mn pairs at 3.51 Å and none of the Mn–Ni pairs at 7.31 Å)", "energy_meV_per_magnetic_atom": -11.8}, {"order": "spins opposed in none of the Mn–Mn pairs at 3.31 Å, all of the Mn–Ni pairs at 3.40 Å, all of the Mn–Mn pairs at 3.51 Å and all of the Mn–Ni pairs at 7.31 Å", "energy_meV_per_magnetic_atom": -10.7}, {"order": "spins opposed in none of the Mn–Mn pairs at 3.31 Å, all of the Mn–Ni pairs at 3.40 Å, none of the Mn–Mn pairs at 3.51 Å and none of the Mn–Ni pairs at 7.31 Å", "energy_meV_per_magnetic_atom": -2.4}, {"order": "Mn opposed to Ni (spins opposed in none of the Mn–Mn pairs at 3.31 Å, all of the Mn–Ni pairs at 3.40 Å, none of the Mn–Mn pairs at 3.51 Å and all of the Mn–Ni pairs at 7.31 Å)", "energy_meV_per_magnetic_atom": 0}, {"order": "spins opposed in all of the Mn–Mn pairs at 3.31 Å, half of the Mn–Ni pairs at 3.40 Å, half of the Mn–Mn pairs at 3.51 Å and half of the Mn–Ni pairs at 7.31 Å", "energy_meV_per_magnetic_atom": 2.0}]}, "ground_state": {"method": "r²SCAN", "program": "our DFT code", "energy_above_hull_meV_per_atom": 39}, "repeats": [{"of": "relaxation and ground state", "report": ["VASP relaxed Ag₂NiMn₂S₆ again in r²SCAN, from our DFT code's structure but with its own starting spins, with VASP's own PAW files and energies of the elements. Our DFT code's values are in brackets.", "It has space group C2/m, with a = 5.945 Å (5.944 Å), b = 10.326 Å (10.318 Å), c = 7.762 Å (7.757 Å), β = 113.72° (113.48°), and no atom shifted by more than 0.027 Å within the cell.", "Formation energy: −0.538 eV per atom (−0.532).", "Volume: 19.83 Å³ per atom (19.83).", "Gap: 0.69 eV (0.69).", "Net moment: 0.00 μB per formula unit (0.00).", "Largest site moment: 3.00 μB (2.99).", "Magnetism: antiferromagnetic, with no net moment. Spins are parallel out to 3.28 Å, and opposed in all of the Mn–Ni pairs at 3.40 Å and in all of the Mn–Mn pairs at 3.52 Å. The moments within atomic spheres, whose radii are about 0.4 of each atom's shortest bond and so grow with it, are Ni ±1.30, Mn ±3.00, S1 ±0.13, S2 ±0.05 μB.", "This is the lowest state found from 12 collinear starts. On the structure relaxed from parallel spins, rougher runs with fewer k-points give the states these energies in meV per Ni or Mn atom, by the share of pairs that are opposed: this order (none of Mn–Mn at 3.31 Å, all of Mn–Ni at 3.39 Å, all of Mn–Mn at 3.50 Å and none of Mn–Ni at 7.30 Å), −38; none of Mn–Mn at 3.31 Å, all of Mn–Ni at 3.39 Å, all of Mn–Mn at 3.50 Å and all of Mn–Ni at 7.30 Å, −37; all of Mn–Mn at 3.31 Å, half of Mn–Ni at 3.39 Å, half of Mn–Mn at 3.50 Å and half of Mn–Ni at 7.30 Å, −27; Mn opposed to Ni (none of Mn–Mn at 3.31 Å, all of Mn–Ni at 3.39 Å, none of Mn–Mn at 3.50 Å and all of Mn–Ni at 7.30 Å), −18.9; parallel, 0. With each relaxed and with the full k-points, this state lies 41 meV per Ni or Mn atom below parallel spins. The list leaves out further states, from −22 up."], "run_times": {"this_calculation": ["VASP, r²SCAN single point, 6 runs (11 atoms, spin-polarised, light settings): from 7.9 min (3×3×3 k-mesh) to 15 min (80 k-points) on 4 vCPUs (AMD EPYC), summing to 67 min.", "VASP, r²SCAN single point, 12 runs (spin-polarised): from 7.8 min (22 atoms, 40 k-points, light settings) to 21 min (22 atoms, 54 k-points) on 16 vCPUs, summing to 2.5 h.", "The learned potential PET-OMat, finite-difference Hessian to precondition DFT's relaxation, 4 runs: from 12 s to 15 s (both of those: 11 atoms) on 4 vCPUs (AMD EPYC), summing to 54 s.", "VASP, r²SCAN relaxation, 2 runs (11 atoms, 45 k-points, spin-polarised, 6 steps): 13 to 16 min each on 16 vCPUs.", "VASP, r²SCAN relaxation, 2 runs (22 atoms, 30 k-points, spin-polarised): 25 min (6 steps) and 35 min (4 steps) on 32 vCPUs (AMD EPYC).", "VASP, r²SCAN single point with band energies (22 atoms, 54 k-points, bands at 212 k-points, spin-polarised): 1.8 h on 32 vCPUs (AMD EPYC).", "Together these used 142 vCPU-hours."]}}], "notes_on_the_results": {"notes": ["By their coarse meshes of k-points, the list's energies can be several meV off.", "Spins are parallel out to 3.28 Å, and opposed in all of the Mn–Ni pairs at 3.39 Å and in all of the Mn–Mn pairs at 3.52 Å.", "This is the lowest state found from 18 collinear starts. The list's distances and energies, per Ni or Mn atom, are from rougher runs with fewer k-points, on the structure relaxed from parallel spins. With the two compared states relaxed and with the full k-points, this state lies 14.1 meV per Ni or Mn atom below the state that parallel spins led to. Some spins of a parallel start turned over by themselves, so there is no relaxed parallel state to compare with. The list leaves out further states, from +20 up."]}}